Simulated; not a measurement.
{"formula": "La2Ti2SiO9", "space_group": "C2/m", "property": "quasiparticle band gap", "method": {"name": "G₀W₀ from r²SCAN with the DFT code's correction for the incomplete basis and the self-energy's off-diagonal terms, without phonons or spin–orbit coupling, but for the values that name the coupling", "program": "The DFT code, with the basis correction and the off-diagonal terms from", "known_error": "In our tests on 28 compounds of Ti, V or Cr, G₀W₀ from r²SCAN with the basis correction and the self-energy's diagonal alone missed 9 measured band gaps by 0.3 eV on average (by 6% in the median) and by 0.9 at worst, and was too wide in 7 and too narrow in 2. It lay from 0.27 eV below to 2.61 eV above the 19 measured optical gaps, which excitons can lower, and differed from them by 32% in the median. Spin–orbit coupling was included in 24 of those tests."}, "notes": ["For the gap with spin–orbit coupling, each band edge is moved as the coupling moves it in r²SCAN.", "Excitons absorb light below this gap: by some tens of meV in a covalent semiconductor, by up to several tenths of an eV in an oxide, and by 1 to 4 eV where molecular ions or separate groups, such as NO₂⁻ or VO₄³⁻, hold them.", "Coordinates of k are in the reciprocal axes of the conventional cell."], "caution": "Some of these results are doubtful; see the notes after them.", "values": {"band_gap_eV": 4.56, "gap_type": "direct, or nearly so", "valence_top_at": "zone-boundary point k = (1, 0, −0.5)", "conduction_bottom_at": "zone-boundary point k = (1, 0, −0.5)", "least_direct_gap_eV": 4.56, "numerical_error_eV": 0.26, "quasiparticle_weight_at_valence_top": 0.75, "quasiparticle_weight_at_conduction_bottom": 0.75, "gap_between_the_same_states_in_r²SCAN_eV": 3.12, "gap_between_the_same_states_with_bare_exchange_eV": 15.2, "band_gap_with_spin_orbit_eV": 4.56, "least_direct_gap_with_spin_orbit_eV": 4.56}, "structure": {"cell": {"a": 17.025, "b": 5.744, "c": 7.66, "beta": 111.09}, "sites": [["La", "4i", 0.1057, 0, 0.6947], ["La", "4i", 0.2114, 0, 0.3042], ["Ti", "4g", 0, 0.2412, 0], ["Ti", "4i", 0.4187, 0, 0.5523], ["Si", "4i", 0.3382, 0, 0.0208], ["O", "4h", 0, 0.2783, 0.5], ["O", "4i", 0.0242, 0, 0.1779], ["O", "4i", 0.2451, 0, 0.8695], ["O", "4i", 0.3463, 0, 0.2368], ["O", "4i", 0.4726, 0, 0.814], ["O", "8j", 0.1169, 0.2576, 0.0126], ["O", "8j", 0.1605, 0.2604, 0.4819]], "relaxed_in": "r²SCAN", "starting_structure": "a measured one from the Crystallography Open Database"}, "ground_state": {"method": "r²SCAN", "program": "dft", "energy_above_hull_meV_per_atom": 0, "band_gap_eV": 3.1, "magnetic_order": "none"}, "notes_on_the_results": {"notes": ["Other k-points, in another valley or along a flat band, lie so near an edge in energy that whether the gap is direct is too close to tell. Taken at face value, the valence band is about as high at the zone-boundary point k = (1, 0, 0) as at the zone-boundary point k = (1, 0, −0.5), and the conduction band is about as high at Γ as at the zone-boundary point k = (1, 0, −0.5).", "In r²SCAN the valence-band top is at the zone-boundary point k = (1, 0, 0), where G₀W₀'s band is too near its own top to tell which is higher.", "In r²SCAN the conduction-band bottom is at a point near k = (0.25, 0, −0.25), where G₀W₀'s band is too near its own bottom to tell which is lower.", "On 16 k-points, with the screening and the empty bands cut off at 100 eV, G₀W₀'s gap is an unconverged 4.70 eV between the two states that form the edges with the basis correction, but before the bands mix. Extrapolating the mesh, from 9 and 16 points, changes that by −0.01 eV. The DFT code's own correction for the incomplete basis, taken from two further runs on that finer mesh, one without it and one with it and with the program's own choice of bands and screening cutoff, changes it by −0.12 eV. The self-energy's off-diagonal terms, which let the bands mix, are from one more run on that mesh, with more bands, and change the gap by −0.01 eV. An edge lies between the mesh's points, where the correction is interpolated. The numerical error is about ±0.26 eV, mostly from the basis. The basis's share of that error isn't measured for this crystal, but is taken as 40% of the correction, and at least 0.25 eV. That of the mixing is taken as 1% of the gap.", "r²SCAN can mix the empty f levels of La with the d levels, which the off-diagonal terms can undo.", "The weights Z, the gaps between the same states and any remark on the bands' order are for the states before they mix.", "The compact d and f levels of La and Ti converge very slowly with the basis in GW, so where they form a band edge, the gap rests on the DFT code's correction for that basis, and may be off by a few tenths of an eV. Its accuracy isn't established for Ti, where the error may be larger.", "Spin–orbit coupling changes r²SCAN's gap by under 0.02 eV.", "The quasiparticle equation is linearised, but for the off-diagonal terms' effect, which is the difference between its roots with and without them. The weights Z are from the runs without the basis correction.", "The DFT code gives the quasiparticle levels and their correction for the basis, and our own scripts extrapolate them in k-points and interpolate them onto a denser mesh of k-points."]}, "run_times": {"this_property": ["G₀W₀@r²SCAN quasiparticle energies with their ground state, 2 runs (28 atoms, 898 bands, 100 eV screening cutoff): 18 s (9 k-points) and 64 s (16 k-points) on 16 vCPUs.", "r²SCAN single point with band energies (28 atoms, 36 k-points, bands at 5 k-points): 25 s on 4 vCPUs (Intel Xeon Platinum 8259CL).", "G₀W₀@r²SCAN quasiparticle energies without the basis correction, with their ground state (28 atoms, 16 k-points, 898 bands, 100 eV screening cutoff): 5.5 min on 4 vCPUs (Intel Xeon).", "G₀W₀@r²SCAN quasiparticle energies with the basis correction, with their ground state (28 atoms, 16 k-points, 640 bands, 101 eV screening cutoff): 5.5 min on 4 vCPUs (Intel Xeon).", "G₀W₀@r²SCAN quasiparticle energies with the basis correction and off-diagonal terms, with their ground state (28 atoms, 16 k-points, 801 bands, 101 eV screening cutoff): 10 min on 4 vCPUs (Intel Xeon).", "r²SCAN+SOC single point with band energies (28 atoms, 36 k-points, with a search for the band edges over many further k-points): 35 s on 16 vCPUs (AMD EPYC).", "r²SCAN single point with band energies (28 atoms, 36 k-points, bands at 1 k-point): 16 s on 4 vCPUs (AMD EPYC).", "Together these used 2.0 vCPU-hours."]}}